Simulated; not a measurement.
{"formula": "V4CrMn", "space_group": "P4/mmm", "property": "magnetic moments under pressure", "method": {"name": "r²SCAN, from cells of slightly less and more volume with the shape and atoms relaxed, at 0 K", "program": "dft", "known_error": "In our tests of r²SCAN on three strongly magnetic metals, the net moment's fall with pressure was within 12% of the measured one in two of them, but three times too small in YFe₂, and in 29 crystals whose d ln m/d ln V was 1 or more, another meta-GGA found no magnetic order in half, and typically differed by a factor of two in the rest."}, "caution": "Some of these results are doubtful; see the notes after them.", "values": {"log_moment_slope_with_log_volume": 36.3, "hydrostatic_bulk_modulus_GPa": 94.6}, "structure": {"cell": {"a": 2.9, "c": 8.862}, "sites": [["V", "2g", 0, 0, 0.3406], ["V", "2h", 0.5, 0.5, 0.1614], ["Cr", "1a", 0, 0, 0], ["Mn", "1d", 0.5, 0.5, 0.5]], "relaxed_in": "r²SCAN", "starting_structure": "a calculated one from the Alexandria database"}, "ground_state": {"method": "r²SCAN", "program": "dft", "energy_above_hull_meV_per_atom": null, "magnetic_order": "ferrimagnetic", "kind_of_order_is_decided_in_this_method": false}, "notes_on_the_results": {"notes": ["With 0.5% less and more volume (steps of 0.005 in ln V), and the shape and atoms relaxed, in the same magnetic order, the pressure changes by +0.488 and −0.458 GPa, which is a bulk modulus of 94.6 GPa. Each 1% of volume changes a by 0.38% and c by 0.23%.", "The integral of the spin density's size, which is 0.60 μB per atom, changes by −19.79% when squeezed and by +16.52% when stretched, so d ln m/d ln V is 36.31. The net moment changes by −0.0745 and +0.0616 μB per formula unit.", "The usual steps of 2%, with a looser tolerance on the forces, were set aside, since their pressures changed unevenly and a cell's spin density had fallen by over half, or doubled. That may be the crystal's own response, in which case these results hold only for small changes of volume, or it may be numerical, as where a run ends in a higher electronic state.", "Its elastic constants didn't settle whether the structure is mechanically stable, and these results are for it with its symmetry kept.", "The three cells that give the values were all relaxed in the DFT code. The run times, inputs and messages also cover those of the larger steps.", "The remaining notes are on the crystal's structure and ground state.", "The magnetic order is undecided, since the lowest states are too close to rank with confidence. DFT often gives a metal weak moments that the real one lacks, so this one's may not be real."]}, "run_times": {"this_property": ["r²SCAN relaxation in a fixed cell, 9 runs (6 atoms, 1,152 k-points, spin-polarised): from 12 s (4 steps) to 50 s (3 steps) on 16 vCPUs, summing to 3.0 min.", "r²SCAN relaxation in a fixed cell, 5 runs (6 atoms, 1,152 k-points, spin-polarised, 3 steps): 38 s to 2.5 min each on 4 vCPUs (Intel Xeon), summing to 6.0 min.", "Together these used 72 vCPU-minutes."]}}